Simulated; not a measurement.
{"property": "XPS core-level shifts at a defect", "host": "bulk 2H-WSe₂", "formula": "WSe2", "space_group": "P6_3/mmc", "defect": "Ti on a site of W", "symbol": "Ti_W(-2)", "charge": -2, "series": ["Core-level shifts of the host's atoms around a guest on a site of W in bulk 2H-WSe₂"], "method": "Every value is calculated by DFT, and not measured, in the plane-wave PAW program VASP 6.6.1. The cell has 120 sites, on the measured lattice (Schutte et al., Journal of Solid State Chemistry, 1987, doi:10.1016/0022-4596(87)90057-0), with one mean-value k-point, a cutoff of 320 eV and the PAW files Se_GW, Ti_sv and W_sv. The start is the lowest state of this charge in an earlier search of many sites, shapes and spins, in r²SCAN and HSE06. Its relaxation is in the meta-GGA r²SCAN, as a closed shell. That state's bonds, charges and core levels are used to choose at most three atoms, within 5.5 Å of the defect. On that structure, r²SCAN, the screened hybrid HSE06 and the GGA PBEsol give each one's binding energy as the difference of two total energies (ΔSCF), without and with a whole core hole. Its electron leaves the cell, the valence electrons relax, and the atoms and the other core electrons are held. The hole has no spin, and there is no spin–orbit coupling. Such an energy holds a constant of the PAW file, so only its shift is given, from a reference in the same supercell. Our own code aligns each cell with the perfect one by its far atoms' core levels, and takes out the potential of a charged defect's images, as Kumagai and Oba's point charges (Phys. Rev. B 89, 195205) in the crystal's calculated static permittivity. Bader charges are from critic2, with the smooth valence density summed in the whole density's basins, so they can differ from all-electron ones. The warm-ups start from neutral atoms' density, which in a charged cell draws a harmless warning from VASP's mixer (BRMIX).", "definitions": "A positive shift is to a higher binding energy. It's that between two peaks of one sample, with one Fermi level, in the limit of few defects. A defect that moves the Fermi level also moves all the peaks together, which isn't counted. A charged defect's own potential is counted, with no screening by free carriers or by a nearby defect of the other sign. The initial-state part is from the Kohn–Sham core level in the ground state, and the screening part is the rest, which is negative where the electrons screen the hole better than at the reference. The final state is the one that an SCF with a closed shell reached, and there are no satellites, widths or intensities. Few atoms lie beside a dilute defect, so a shift doesn't show that its peak could be seen. A small v is a vacancy.", "lab_check": "This method missed its lab check, whose mark was a mean miss of 25%. On 36 shifts of a host's atom with one or two known bonds changed, r²SCAN's mean miss was 0.63 eV, or 56% of the measured shifts' mean size (59% in HSE06 and 52% in PBEsol). Of the 34 that were measured at 0.3 eV or more, it gave 33 the right sign and 1 almost no shift, but it gave the smaller shift of Si–H in silicon the wrong sign. All are lines of O, C, Si, Ge or As, so no metal's line was checked, and none was measured at a lone defect in a bulk crystal. They are of the same bond at a surface, at an interface or in a film, where its strain, screening and charge differ. Our shift was too large in 13 of the 14 where our defect was charged (mostly O–H), and too small in 15 of the 22 where it was neutral. On 6 shifts between two forms of a guest, mostly in heavily doped or implanted samples, r²SCAN's mean miss was 2.55 eV (89%), with every sign right. Most of that miss is from two shifts in SiO₂ between forms of opposite charge, which it made about 2.5 times too large.", "known_error": "In our tests in r²SCAN, a cell about twice as large moved 35 shifts at 16 charged defects by a mean 0.02 eV (1.5% of their mean size) and at most 0.08, and 12 shifts at 6 neutral ones by a mean 0.04 eV (6%) and at most 0.15, at a deep defect in silicon. A cutoff of 600 eV with harder PAW files for the light elements moved 20 shifts by a mean 0.01 eV (0.7%). Like atoms' core levels in the perfect cells differ by up to 0.04 eV, and mostly by under 0.01, so a shift of under 0.1 eV means little. Searching 61 defects again, with three times the random moves, found a lower state at 7 of their 183 stable charges (4%).", "notes": ["Ti's own line isn't given, as this defect is the reference for Ti's other forms in this crystal."], "lines": [{"line": "Se 3d", "atom": "Se2", "which": "the Se whose bonds the defect changes most, or one of several such, which is on or near a site of its own, 2.5 Å from the nearest part of the defect", "neighbours_in_r²SCAN": "1 Ti at 2.52 Å and 2 W at 2.53 Å", "Bader_charge_in_r²SCAN_e": -0.66, "against": "the line of Se in the perfect crystal", "shift_eV": {"r²SCAN": -1.24, "HSE06": -1.27, "PBEsol": -1.18}, "agreement_between_methods": "The three methods agree on the sign. They span 0.09 eV, or 7% of their mean size.", "parts_in_r²SCAN_eV": {"initial_state": -1.23, "screening": -0.01}, "alignment_and_images_included_in_r²SCAN_eV": -0.51, "reference_sites_in_r²SCAN": [{"neighbours": "3 W at 2.52 Å", "Bader_charge_e": -0.54}]}, {"line": "W 4f", "atom": "W9", "which": "of the W at and around the defect, the one with the largest initial-state shift, which is on or near a site of its own, 3.3 Å from the nearest part of the defect", "neighbours_in_r²SCAN": "6 Se at 2.52 to 2.53 Å", "Bader_charge_in_r²SCAN_e": 1.05, "against": "the line of W in the perfect crystal", "shift_eV": {"r²SCAN": -0.89, "HSE06": -0.92, "PBEsol": -0.85}, "agreement_between_methods": "The three methods agree on the sign. They span 0.07 eV, or 8% of their mean size.", "parts_in_r²SCAN_eV": {"initial_state": -0.88, "screening": -0.01}, "alignment_and_images_included_in_r²SCAN_eV": -0.49, "reference_sites_in_r²SCAN": [{"neighbours": "6 Se at 2.52 Å", "Bader_charge_e": 1.08}]}], "structure_in_r²SCAN": {"shape": "One Ti lies on a 6-fold site of W, with 6 Se at 2.52 Å.", "largest_force_eV_per_Å": 0.02, "triplet_above_the_closed_shell_at_this_structure_and_k_point_eV": 1.07, "nearest_and_most_shifted_atoms": {"columns": "atom, x, y and z (Å from the defect's middle), Bader charge (e), and initial-state shift (eV; Se 3d and W 4f) from its own site in the perfect crystal, or for one of the defect's own atoms from its reference", "rows": ["Ti1 0.000 0.000 0.000 +1.48 –", "Se2 -0.001 -1.901 1.660 -0.66 -1.23", "Se3 -1.646 0.950 1.660 -0.67 -1.23", "Se4 -1.647 0.949 -1.660 -0.66 -1.23", "Se5 -0.001 -1.900 -1.660 -0.66 -1.23", "Se6 1.647 0.952 -1.660 -0.67 -1.23", "Se7 1.648 0.952 1.660 -0.66 -1.23", "W8 -1.656 2.859 0.000 +1.05 -0.88", "W9 1.648 -2.864 0.000 +1.05 -0.88", "W10 3.306 0.003 0.000 +1.05 -0.87", "W11 -1.651 -2.864 0.000 +1.05 -0.87", "W12 -3.306 0.002 0.000 +1.05 -0.87", "W13 1.656 2.862 0.000 +1.05 -0.87", "Se14 3.278 -1.893 1.663 -0.57 -0.69", "Se15 3.278 -1.894 -1.664 -0.57 -0.69", "Se16 -3.278 -1.893 1.664 -0.57 -0.69"]}, "primitive_cell_Å": ["3.2820 0.0000 0.0000", "-1.6410 2.8423 0.0000", "0.0000 0.0000 12.9600"], "supercell_matrix": [[0, -4, 0], [1, 0, 1], [-5, -3, 0]], "nearest_image_Å": 13.1}, "run_times": ["r²SCAN relaxation in VASP, with core levels and a triplet's single point (120 atoms): 645 s on 16 vCPUs (AMD EPYC).", "r²SCAN relaxation of the perfect cell in VASP, with core levels (120 atoms): 341 s on 16 vCPUs (AMD EPYC).", "r²SCAN single point in VASP, and its Bader charges in critic2, 2 runs (120 atoms): 173 to 218 s each on 16 vCPUs (AMD EPYC, Intel Xeon).", "r²SCAN single points without a core hole and with each, in VASP, from a semilocal warm-up, 3 runs (120 atoms): 311 to 602 s each on 16 vCPUs (AMD EPYC, Intel Xeon).", "HSE06 single point without a core hole, in VASP, from a semilocal warm-up, 2 runs (120 atoms): 681 to 1,001 s each on 16 vCPUs (AMD EPYC, Intel Xeon).", "HSE06 single point with a core hole, in VASP, from a semilocal warm-up, 4 runs (120 atoms): 842 to 1,068 s each on 16 vCPUs (AMD EPYC, Intel Xeon).", "PBEsol single points without a core hole and with each, in VASP, from a semilocal warm-up, 3 runs (120 atoms): 219 to 283 s each on 16 vCPUs (AMD EPYC, Intel Xeon).", "PBEsol single point without a core hole, in VASP, from a semilocal warm-up (120 atoms): 109 s on 16 vCPUs (AMD EPYC)."]}